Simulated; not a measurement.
{"formula": "Ge2O3F2", "space_group": "P-1", "property": "spin–orbit splittings at the band edges", "method": {"name": "r²SCAN with spin–orbit coupling", "program": "dft", "known_error": "In our tests on 11 semiconductors with no atom heavier than tellurium, r²SCAN's split-off energies were typically 5% under the measured ones (in Carrier and Wei, arXiv:cond-mat/0403409), while its gaps are usually too narrow, and its spin splittings have had only one test against measurement (Sakano et al., arXiv:1205.3005)."}, "notes": ["The bands, and so the gap, were made self-consistent with spin–orbit coupling, with no atom moved.", "The crystal has an inversion, which with time reversal keeps every level twofold, so no band's spins are split.", "Coordinates of k are in the reciprocal axes of the conventional cell.", "The remaining notes are on the crystal's structure and ground state.", "The gap in r²SCAN is typically 20 to 30% too narrow, by our tests."], "structure": {"cell": {"a": 4.57, "b": 5.103, "c": 6.405, "alpha": 101.47, "beta": 109.45, "gamma": 93.33}, "sites": [["Ge", "2i", 0.088, 0.2324, 0.19], ["Ge", "2i", 0.4093, 0.2987, 0.7919], ["O", "2i", 0.1234, 0.1164, 0.8959], ["O", "2i", 0.2873, 0.6262, 0.9039], ["O", "2i", 0.3206, 0.5421, 0.303], ["F", "2i", 0.0981, 0.2371, 0.4977], ["F", "2i", 0.4757, 0.0324, 0.294]], "relaxed_in": "r²SCAN", "starting_structure": "a calculated one from the Open Quantum Materials Database"}, "values": {"r²SCAN_gap_without_the_coupling_eV": 2.26, "r²SCAN_gap_with_the_coupling_eV": 2.26, "valence_top_at": "near k = (0.13, −0.42, 0.46)", "conduction_bottom_at": "Γ", "valence_spin_splitting_meV": 0, "valence_spin_splitting_coefficient_α_eV_Å": 0, "conduction_spin_splitting_meV": 0, "conduction_spin_splitting_coefficient_α_eV_Å": 0}, "ground_state": {"method": "r²SCAN", "program": "dft", "energy_above_hull_meV_per_atom": 89, "magnetic_order": "none"}, "notes_on_the_results": {"notes": ["Without the coupling, neither edge is a threefold level that lies clear of the other bands, so no split-off energy is given."]}, "run_times": {"this_property": ["r²SCAN+SOC single point with band energies (14 atoms, 75 k-points, with a search for the band edges over many further k-points): 14 s on 16 vCPUs (AMD EPYC)."]}}